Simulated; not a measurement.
{"formula": "Mg2NiCu", "space_group": "Fm-3m", "property": "plasma frequency and Fermi velocity", "method": {"name": "r²SCAN", "program": "The DFT code and BoltzTraP2 26.3.1", "known_error": "In our tests on 28 metals, its plasma frequencies missed the measured ones by 13% in the median and were mostly too high, most of all in the magnets Fe and FeSn, at 1.7 and 2.6 times the measured."}, "notes": ["BoltzTraP2 interpolated the bands from 120 irreducible k-points. The sums over the Fermi surface are at 300 K, without spin–orbit coupling. The plasma frequency is Drude's, unscreened. All electrons are taken to have one mean free path λ, which isn't calculated. Correlations that make electrons heavier are left out."], "structure": {"cell": {"a": 6.133}, "sites": [["Mg", "8c", 0.25, 0.25, 0.25], ["Ni", "4a", 0, 0, 0], ["Cu", "4b", 0.5, 0.5, 0.5]], "relaxed_in": "r²SCAN", "starting_structure": "a calculated one from the Alexandria database"}, "values": {"plasma_frequency_eV": 7.24, "rms_fermi_velocity_1e5_m_per_s": 8.45, "resistivity_times_mean_free_path_1e-16_ohm_m2": 8.05}, "ground_state": {"method": "r²SCAN", "program": "dft", "energy_above_hull_meV_per_atom": 66, "magnetic_order": "none"}, "notes_on_the_results": {"notes": ["On their own k-mesh, these sums have 0.41 states per eV and atom at the Fermi level."]}, "run_times": {"this_property": ["r²SCAN single point with band energies, 3 runs (4 atoms, 9×9×9 k-mesh): from 6 s (bands at 56 k-points) to 6 s (bands at 320 k-points) on 4 vCPUs (AMD EPYC), summing to 18 s.", "BoltzTraP2, band interpolation and Boltzmann transport, 2 runs (4 atoms, 3 bands): 8 s (56 irreducible k-points) and 8 s (120 irreducible k-points) on 4 vCPUs (AMD EPYC).", "Together these used 2.3 vCPU-minutes."]}}